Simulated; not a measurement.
{"formula": "CuVS2", "space_group": "R3m", "property": "refractive index and optical absorption", "method": {"name": "r²SCAN by independent particles, moved to HSE06's gap, without excitons, local fields, phonons or spin–orbit coupling", "program": "dft", "known_error": "We have no test on magnets, and in our tests on 54 other crystals with direct gaps over 1.2 eV, it missed the refractive index measured below the gap by 3% on average."}, "notes": ["HSE06 can open a false gap in a magnetic chalcogenide, pnictide or intermetallic compound of V, Cr, Fe, Co or Ni that is really a metal, or make a real gap far too wide: in one of our tests three times the measured one.", "The onsets share the error of HSE06's gap. In our tests on 44 magnetic insulators of 3d metals, HSE06 missed the measured gap, mostly an edge of absorption, by 0.7 eV on average, and was usually too wide.", "The remaining notes are on the crystal's structure and ground state.", "r²SCAN can choose the wrong magnetic order, or give one to a crystal that really has none."], "caution": "Some of these results are doubtful; see the notes after them.", "structure": {"cell": {"a": 3.32, "c": 19.346}, "sites": [["Cu", "3a", 0, 0, 0], ["V", "3a", 0, 0, 0.1469], ["S", "3a", 0, 0, 0.7358], ["S", "3a", 0, 0, 0.887]], "relaxed_in": "r²SCAN", "starting_structure": "a calculated one from the Alexandria database"}, "values": {"refractive_index_at_long_wavelengths": 3.73, "electronic_permittivity": 13.9, "refractive_index_at_589_nm": 3.58, "refractive_index_at_589_nm_by_polarisation": {"across c": 3.51, "along c": 3.95}, "birefringence_at_long_wavelengths": 0.485, "birefringence_at_589_nm": 0.763, "abbe_number": null, "onset_of_direct_absorption_at_1_per_μm_eV": 1.44, "onset_above_band_gap_eV": 0.07, "onset_of_direct_absorption_at_10_per_μm_eV": 1.5, "direct_absorption_at_589_nm_per_μm": 32, "efficiency_of_an_ideal_solar_cell_0.5_μm_thick_by_direct_absorption_percent": 31.1}, "ground_state": {"method": "r²SCAN", "program": "dft", "energy_above_hull_meV_per_atom": 104, "magnetic_order": "antiferromagnetic"}, "notes_on_the_results": {"notes": ["Every transition is moved up by 0.94 eV, which makes the least direct gap 1.42 eV, as in HSE06. The band gap in HSE06 is 1.38 eV, and without phonons nothing is absorbed between the two.", "The transition across r²SCAN's least direct gap is forbidden or nearly so: its Kane energy 2|p|²/m is under 0.01 eV. The first transition at that point whose mean Kane energy is 1 eV or more lies 2.45 eV higher. But absorption is strong just above that gap, so the transition across the least direct gap doesn't describe the edge.", "Some polarisation reaches 1 per μm at 1.43 eV, and at 1.69 eV all of them do, a spread of 0.26 eV. By axis, it is first reached at 1.44 eV across c and 1.51 eV along c.", "Up to 8 eV, the mean ε₂, smoothed by 0.1 eV, has peaks of 12 at 2.0 eV, 13 at 2.5 eV, 16 at 3.9 eV and 7.6 at 6.5 eV.", "Light of 589 nm lies above the direct gap, so the index there is the real part of a complex one, which we haven't tested and which can change fast with the wavelength. The mean index doesn't rise from 656 nm to 486, where it is 4.58 and 3.63, so it has no Abbe number.", "Sunlight (AM1.5G) offers 33.8 mA/cm² above the band gap of 1.38 eV, of which a film 500 nm thick on a mirror, with no reflection at its front, absorbs 31.3. With only the radiative loss of a perfect absorber with that gap, a film's efficiency would be 31.1%. That is as uncertain as the absorption near the edge.", "The shift exceeds the gap that it corrects, so the strength of the absorption near the edge is uncertain. Where that absorption is strong, the index is uncertain too, even at long wavelengths. In a magnet one shift for all transitions is crude, and those within an ion's own shell, which colour many such crystals, are missing. Its magnetic order, with its orbitals, has less symmetry than the given structure, and so adds to any difference between polarisations. Domains, or warmth, would average that part out.", "The order of its spins splits polarisations that the given structure makes alike, so the spread of the onsets is unsure, and the birefringence may owe something to that order.", "The remaining notes are on the crystal's structure and ground state.", "A non-collinear magnetic order, of which none was calculated, is likely to be lower.", "Without a U, the gap in r²SCAN of a compound with moments on an open d shell can be several times too narrow."]}, "run_times": {"this_property": ["HSE06 single point with band energies (16 atoms, 30 k-points, bands at 6 k-points, spin-polarised): 1.7 min on 16 vCPUs (AMD EPYC).", "r²SCAN single point with independent-particle optics, 2 runs (16 atoms, 200 k-points, spin-polarised): 56 s (1 k-point for the optics, 40 empty bands) and 19 min (72 empty bands, k·p interpolation between the k-points) on 16 vCPUs (AMD EPYC).", "Together these used 5.7 vCPU-hours."]}}